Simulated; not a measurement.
{"formula": "CsLiHgTe2", "space_group": "I-4m2", "property": "point defect", "of": {"defect": "Mg on Li's site"}, "method": {"name": "r²SCAN+rVV10 supercell at one k-point, searched from several starting structures in PBEsol, corrected for its size, and set against HSE06's band edges", "program": "VASP 6.6.1, with our DFT code for the band edges and the permittivity, and pydefect 0.10.1 for the correction"}, "notes": ["Charges from +1 to −1 were calculated, in a supercell of 50 atoms whose images lie 10.7 Å apart. There, at one mean-value k-point, away from Γ, VASP relaxed nine defect structures with PBEsol, and then, with r²SCAN+rVV10, the best at each charge that the defect held. A relaxation stops, often at its first step in the second functional, once it is predicted to gain under 4 meV more in the first or 8 meV in the second, and that gain is counted. One that runs out of steps may have up to 50 meV left. The size correction (after Kumagai and Oba) uses a static permittivity of 10.1 to 13.8 by axis.", "Only the nearest neighbours are listed, so longer bonds may be left out.", "The remaining notes are on the crystal's structure and ground state.", "Without spin–orbit coupling, a narrow gap in r²SCAN+rVV10 of a compound of Sb, Te, Hg or Tl can be too wide as well as too narrow.", "With spin–orbit coupling a gap in r²SCAN+rVV10 is usually too narrow, so it needn't be nearer the real one than the gap without."], "caution": "The crystal's structure or ground state is in some doubt; see the notes after the results.", "values": {"host_band_gap_eV": 1.5, "stable_charges": [1, 0], "transition_levels": [{"charges": "+1/0", "above_valence_band_eV": 1.49, "below_conduction_band_eV": 0.01, "kind": "shallow donor"}], "formation_energy_with_fermi_level_at_valence_band_top_eV": {"+1": -0.73, "0": 0.76, "-1": 2.75}, "formation_energy_with_fermi_level_in_mid_gap_eV": 0.02, "growth_for_these_energies": {"favours_the_defect": "most", "chemical_potentials_from_elements_at_0_K_eV": {"Mg": -1.8, "Li": -1.78}, "in_equilibrium_with": ["elemental Hg", "solid Cs₂Hg₃Te₄ (structure by analogy)", "solid Cs₂Mg₃Te₄ from OQMD"]}}, "structure": {"cell": {"a": 4.621, "c": 15.528}, "sites": [["Cs", "2a", 0, 0, 0], ["Li", "2c", 0, 0.5, 0.25], ["Hg", "2d", 0, 0.5, 0.75], ["Te", "4e", 0, 0, 0.3593]], "relaxed_in": "r²SCAN+rVV10", "starting_structure": "a guess, made by putting other elements into another crystal's structure, and relaxing or resizing it with learned potentials"}, "ground_state": {"method": "r²SCAN+rVV10", "program": "our DFT code", "energy_above_hull_meV_per_atom": 0, "magnetic_order": "none"}, "notes_on_the_results": {"notes": ["Aligned by the mean electrostatic potential, HSE06's valence-band top lies 0.23 eV below r²SCAN+rVV10's, and its conduction-band bottom 0.17 eV above r²SCAN+rVV10's, whose gap is 1.10 eV with the supercell's settings. These values leave out spin–orbit coupling, which narrows the ground state's gap by 0.22 eV. Unless it is said below, a deep level stays put while those edges move, so its depth changes by that edge's shift.", "The level (+1/0) is shallow: no deeper state of its electron was found by a search that began in PBEsol, and a hydrogen-like model with a calculated band mass of 0.17 free-electron masses binds it by roughly 0.015 eV. No negative state was found to be stable in the gap (though the crossing (+1/−1) lies only 0.24 eV inside the conduction band).", "At a charge of +1, it has 4 Te at 2.82 Å and 4 Hg at 3.40 Å, where Li had 4 Te at 2.87 Å and 4 Hg at 3.27 Å.", "At a charge of −1 it or the atoms near it can rearrange, but the best such structure that was found misses being stable by 0.50 eV where it comes nearest: it has 4 Te at 2.77 to 2.88 Å and 2 Hg at 3.38 to 3.43 Å, where Li had 4 Te at 2.87 Å and 4 Hg at 3.27 Å (of which 2 Hg are now 3.52 to 3.70 Å away), and one Hg atom has moved 0.8 Å away from the defect's site.", "At a charge of −1 the extra electrons spread widely from each of the search's usual starting structures that settled in PBEsol, whose conduction band lies too low. So three distorted starting structures were relaxed again at a k-point where that band lies 0.32 eV higher. The lowest structure that kept those electrons localised was relaxed in r²SCAN+rVV10 at the usual k-point, and kept them there too.", "With the Fermi level less than 0.73 eV above the valence-band top its energy is below zero, so it would form until it had pushed the Fermi level back.", "The remaining notes are on the crystal's structure and ground state.", "Learned potentials relaxed some other structures of this formula and put them higher, and DFT didn't calculate them, so one may still be lower."], "on_the_method": {"known_error": "Twenty donors' levels were 0.15 eV from measured ones on average, but the seven deeper than 0.1 eV were 0.4 off and the worst 1.4; formation energies were 0.5 eV off for Schottky and Frenkel pairs, nearly all in halides, and a like calculation of neutral oxygen vacancies was 0.8 eV off."}}, "run_times": {"this_property": ["Our DFT code, r²SCAN single point, 2 runs (5 atoms): 5 s (75 k-points) and 7 s (243 k-points) on 4 vCPUs (Intel Xeon).", "Our DFT code, r²SCAN single point with band energies, 3 runs (5 atoms): from 9 s (75 k-points, bands at 3 k-points) to 16 s (75 k-points, bands at 54 k-points) on 4 vCPUs (Intel Xeon), summing to 36 s.", "Our DFT code, HSE06 single point (5 atoms, 147 k-points): 51 s on 16 vCPUs (Intel Xeon).", "Our DFT code, r²SCAN DFPT Γ-point phonons, permittivity and Born charges with their ground state (5 atoms, 147 k-points, 588-point k-mesh for the density and further k-points of its own for the field's response): 61 s on 16 vCPUs (Intel Xeon).", "pydefect, finite-size charge corrections, 12 runs: 2 to 4 s each on 4 vCPUs (AMD EPYC), summing to 32 s.", "Its runs, timed or not, include those on the perfect crystal, and any on an element, but not those behind its hull of competing phases."]}}